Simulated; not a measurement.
{"material": "amorphous Si₆₉Ca₃₁ oxynitride with 10% N", "family": "silicate glasses and oxynitrides", "design": {"base": "Si", "second": "Ca", "second_percent": 31, "third": null, "third_percent": 0, "fourth": null, "fourth_percent": 0, "nitrogen": 10}, "nominal_atomic_percent": {"Ca": 11.88, "N": 6.17, "O": 55.51, "Si": 26.44}, "method": "One cell of this glass, which learned potentials quenched from the melt and DFT then relaxed. One cell's values scatter about the glass's. Springs kept the hot anions from pairing. So fast a quench leaves more disorder than a real glass has, and the composition may really crystallise or unmix. VASP then calculated the cells in r²SCAN+rVV10 at one k-point, without spin. A cell counts as relaxed if no force is over 0.15 eV/Å. A learned potential proposes how the ions follow a strain or a field, and directions in which it slides are pinned. That can leave one cell's modulus a fifth too high. The moduli are Voigt's averages, an upper bound. Neighbours are counted within 1.32 times the cation's usual distance to its three nearest anions, and their means are over the cations. The mean bond length averages each kind of bond's median. The formation energy is from the elements' crystals and molecules, whose runs had their own cutoff and k-meshes, with no correction. The electrons' responses are plain r²SCAN's. The spectrum is of independent electrons on a finer mesh, with the empty bands raised by HSE06's shift. Tauc's line is fitted where α is 30,000 to 200,000 per cm, and no gap is given where it ends well below the cells' lowest transitions. The index is at 633 nm, from ε∞ in a finite field, with that spectrum's dispersion.", "check_against_measurements": {"summary": "Against measurements on dense films and bulk glasses of oxides and oxynitrides, this method's mean error, and its root-mean-square error in a change, were: density 1% low and 5% (45 cases); Young's modulus 18% low and 21% (29 cases); index 1% high and 3% (34 cases); dielectric constant κ 3% low and 37% (76 cases); Tauc gap 13% low and 23% (31 cases, and 1 with no value). Over amorphous materials of all sorts, they were 1% high and 2% for 50 bond lengths, and 1% high and 13% for 53 coordination numbers. No formation energy or thermal conductivity was compared.", "properties": {"density": {"bar": "met", "least_change_taken_as_resolved": "12%"}, "Young's modulus": {"bar": "missed, with an error in a change of 21% (23% among films), against a bar of 11% and 64% for predicting no change", "least_change_taken_as_resolved": "26%"}, "refractive index": {"bar": "missed, with an error in a change of 4.1% among films, against a bar of 3.5% and 19% for predicting no change", "least_change_taken_as_resolved": "7%"}, "dielectric constant κ": {"bar": "missed, with an error in a change of 37% (45% among films), against a bar of 15% and 90% for predicting no change", "least_change_taken_as_resolved": "45%"}, "Tauc gap": {"bar": "missed, with an error in a change of 23%, against a bar of 9% and 39% for predicting no change", "least_change_taken_as_resolved": "26%"}, "mean bond length": {"bar": "missed, with an error in a change of 2.7% among films, against a bar of 2% and 22% for predicting no change", "least_change_taken_as_resolved": "4%"}, "mean coordination number": {"bar": "missed, with an error in a change of 13% (15% among films), against a bar of 10% and 69% for predicting no change", "least_change_taken_as_resolved": "17%"}}}, "atoms_in_the_cell": {"Ca": 12, "N": 6, "O": 55, "Si": 26}, "density_g_per_cm3": 2.65, "youngs_modulus_gpa": 75.447, "mean_coordination": 4.711, "mean_bond_length_angstrom": 1.963, "formation_energy_ev_per_atom": -2.891, "static_dielectric_constant": 7.57, "refractive_index": 1.62, "tauc_gap_ev": 5.755, "bulk_modulus_gpa": 50.529, "shear_modulus_gpa": 30.151, "electronic_dielectric_constant": 2.58, "hse06_gap_between_levels_at_gamma_ev": 4.781, "failures": [], "structure_from_the_learned_potential": {"cubic_cell_side_angstrom": 11.114, "positions_angstrom": {"Ca": [[2.757, 0.002, 3.95], [0.636, 10.344, 10.351], [8.454, 5.501, 2.45], [10.551, 8.17, 3.479], [11.073, 1.547, 7.404], [7.525, 4.17, 10.821], [3.823, 2.749, 5.454], [4.019, 4.926, 0.342], [2.921, 0.186, 7.659], [0.81, 6.93, 0.481], [3.965, 7.116, 6.378], [3.952, 10.494, 0.051]], "N": [[1.888, 8.56, 3.246], [1.016, 3.923, 2.27], [4.999, 9.294, 6.446], [4.796, 6.914, 10.705], [10.894, 6.61, 9.506], [8.032, 4.931, 5.932]], "O": [[1.147, 0.465, 5.643], [2.604, 2.149, 3.678], [10.167, 3.232, 6.599], [5.852, 3.539, 6.35], [10.245, 1.998, 2.098], [7.76, 7.687, 6.264], [7.098, 6.494, 0.964], [2.336, 2.44, 7.384], [0.246, 9.012, 1.129], [2.731, 3.532, 9.777], [9.634, 4.225, 0.864], [2.279, 10.786, 1.639], [9.988, 8.401, 7.73], [8.253, 2.965, 4.607], [3.952, 7.205, 4.014], [3.865, 4.185, 2.781], [8.488, 9.394, 4.233], [6.831, 0.031, 5.173], [8.435, 6.281, 8.346], [2.409, 6.398, 9.618], [6.619, 8.775, 8.578], [10.823, 6.254, 2.367], [2.311, 0.884, 10.059], [10.101, 0.863, 9.349], [0.044, 9.211, 5.62], [7.75, 10.808, 9.75], [4.032, 8.044, 8.418], [6.417, 4.942, 3.776], [6.068, 3.981, 9.111], [10.376, 4.564, 4.308], [4.231, 0.607, 5.667], [2.972, 2.582, 0.989], [8.798, 8.332, 10.003], [6.37, 7.838, 4.118], [4.797, 9.901, 3.889], [0.556, 2.67, 11.059], [5.725, 2.739, 4.027], [9.623, 0.313, 5.189], [8.842, 6.948, 3.985], [6.529, 9.022, 0.075], [5.082, 8.27, 1.864], [0.984, 10.044, 8.022], [1.315, 7.456, 7.324], [5.997, 5.984, 7.247], [1.333, 4.865, 7.901], [3.885, 4.579, 7.565], [5.987, 3.829, 1.35], [0.218, 10.514, 3.34], [8.201, 0.515, 2.885], [2.639, 8.815, 10.555], [4.629, 10.538, 8.956], [8.269, 1.752, 0.285], [9.593, 10.951, 0.617], [1.662, 5.913, 4.095], [2.671, 6.38, 1.668]], "Si": [[5.025, 8.329, 3.448], [2.519, 7.022, 3.127], [6.878, 3.824, 5.013], [7.855, 7.942, 4.681], [5.14, 9.27, 8.104], [8.938, 0.581, 10.37], [9.359, 3.928, 5.46], [0.343, 8.82, 7.205], [2.537, 3.818, 8.166], [11.111, 10.741, 4.949], [9.541, 7.358, 8.912], [7.627, 6.214, 6.933], [2.105, 2.318, 10.728], [7.448, 9.222, 9.878], [5.504, 3.87, 2.864], [5.94, 7.547, 0.611], [0.411, 5.159, 3.318], [1.262, 9.67, 2.177], [1.112, 6.342, 8.572], [10.859, 3.273, 1.25], [5.55, 4.452, 7.709], [3.514, 7.608, 9.929], [9.055, 1.036, 1.622], [5.302, 10.534, 5.392], [8.237, 11.002, 4.394], [2.554, 3.175, 2.486]]}}, "structure_relaxed_by_dft": {"cubic_cell_side_angstrom": 11.087, "positions_angstrom": {"Ca": [[2.76, 11.085, 3.925], [0.643, 10.296, 10.319], [8.439, 5.498, 2.468], [10.512, 8.173, 3.439], [11.052, 1.518, 7.38], [7.511, 4.196, 10.781], [3.808, 2.734, 5.443], [4.019, 4.902, 0.329], [2.915, 0.183, 7.649], [0.808, 6.894, 0.487], [3.891, 7.082, 6.364], [3.955, 10.484, 0.045]], "N": [[1.895, 8.544, 3.233], [1.013, 3.919, 2.275], [4.974, 9.248, 6.412], [4.801, 6.888, 10.664], [10.872, 6.62, 9.49], [8.005, 4.91, 5.941]], "O": [[1.169, 0.457, 5.62], [2.609, 2.138, 3.667], [10.14, 3.222, 6.625], [5.829, 3.523, 6.346], [10.22, 1.988, 2.107], [7.725, 7.677, 6.264], [7.095, 6.484, 0.97], [2.316, 2.427, 7.356], [0.245, 8.979, 1.115], [2.709, 3.526, 9.743], [9.606, 4.225, 0.886], [2.272, 10.769, 1.61], [9.953, 8.367, 7.684], [8.242, 2.949, 4.613], [3.956, 7.19, 4.015], [3.856, 4.181, 2.782], [8.482, 9.381, 4.235], [6.817, 0.039, 5.186], [8.394, 6.274, 8.353], [2.408, 6.368, 9.594], [6.602, 8.738, 8.554], [10.806, 6.249, 2.381], [2.303, 0.875, 10.023], [10.099, 0.848, 9.323], [0.05, 9.19, 5.588], [7.726, 10.799, 9.709], [4.017, 8.01, 8.387], [6.399, 4.932, 3.777], [6.002, 3.983, 9.111], [10.359, 4.553, 4.325], [4.214, 0.602, 5.66], [2.967, 2.582, 0.979], [8.79, 8.342, 9.981], [6.383, 7.823, 4.08], [4.803, 9.891, 3.866], [0.546, 2.662, 11.038], [5.719, 2.72, 4.018], [9.611, 0.331, 5.175], [8.853, 6.928, 4.013], [6.516, 9.013, 0.08], [5.059, 8.244, 1.852], [0.973, 10.018, 7.997], [1.32, 7.435, 7.294], [5.961, 5.975, 7.228], [1.306, 4.855, 7.869], [3.849, 4.576, 7.518], [5.98, 3.818, 1.344], [0.223, 10.492, 3.313], [8.163, 0.51, 2.875], [2.636, 8.794, 10.528], [4.619, 10.496, 8.931], [8.248, 1.755, 0.281], [9.571, 10.921, 0.613], [1.68, 5.897, 4.098], [2.679, 6.356, 1.661]], "Si": [[5.026, 8.313, 3.438], [2.527, 7.006, 3.121], [6.86, 3.805, 5.012], [7.85, 7.93, 4.685], [5.126, 9.229, 8.071], [8.922, 0.584, 10.336], [9.34, 3.913, 5.475], [0.337, 8.796, 7.173], [2.509, 3.811, 8.132], [0.006, 10.723, 4.921], [9.512, 7.35, 8.896], [7.594, 6.203, 6.93], [2.093, 2.307, 10.696], [7.426, 9.213, 9.847], [5.495, 3.859, 2.861], [5.93, 7.532, 0.607], [0.416, 5.149, 3.334], [1.266, 9.647, 2.156], [1.106, 6.328, 8.552], [10.832, 3.267, 1.262], [5.515, 4.448, 7.693], [3.511, 7.583, 9.903], [9.03, 1.032, 1.62], [5.291, 10.508, 5.381], [8.218, 10.99, 4.393], [2.547, 3.172, 2.479]]}}, "run_times": ["melt and quench on the learned potential PET-MAD-S 1.6 (with VASP's single points, to correct its pressure), 6 runs (97 to 99 atoms): 5,575 to 8,049 s each on 4 vCPUs (AMD EPYC).", "r²SCAN+rVV10 relaxation in VASP, 6 runs (97 to 99 atoms): 322 to 678 s each on 16 vCPUs (AMD EPYC, Intel Xeon).", "r²SCAN response to a field in VASP, 4 runs (97 to 99 atoms): 1,459 to 1,830 s each on 16 vCPUs (AMD EPYC).", "r²SCAN+rVV10 force constants in VASP, 4 runs (97 to 99 atoms): 632 to 898 s each on 16 vCPUs (AMD EPYC).", "r²SCAN+rVV10 elastic constants in VASP, 6 runs (97 to 99 atoms): 748 to 2,050 s each on 16 vCPUs (AMD EPYC, Intel Xeon).", "HSE06 levels in VASP, 4 runs (97 to 99 atoms): 143 to 193 s each on 16 vCPUs (AMD EPYC).", "r²SCAN optical spectrum in VASP, 4 runs (97 to 99 atoms): 381 to 610 s each on 16 vCPUs (AMD EPYC, Intel Xeon).", "r²SCAN response to a field in VASP (again, by damped steps, as the Born charges had missed their sum rule) (99 atoms): 2,820 s on 16 vCPUs (AMD EPYC)."]}